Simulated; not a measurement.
{"material": "amorphous SiO₂/largely crystalline HfO₂ with an oxide layer of 75% Ag and 25% C", "family": "dipole layers between amorphous silica and largely crystalline hafnia", "design": {"dopant": "C", "codopant": "Ag", "share": 75}, "added_cations_1e14_per_cm2": {"Ag": 5.44, "C": 1.81}, "method": "Learned potentials made this structure. NEP89 quenched the two films, and PET-MAD relaxed them, and then, with every mass set to 25 u, melted the middle of the stack at 5000 K, held it at 3200 K for 4.5 ps, cooled it to 1400 K in 9 ps and then to 100 K, and relaxed it. r²SCAN at 500 eV (PAW, Γ point, dipole correction) then relaxed it for up to 12 steps, towards 0.12 eV/Å. Atoms tagged 0 stayed where the potentials put them, and those tagged 2 moved as one body. The undoped stacks' and crystalline oxides' values were calculated beforehand in the DFT code, with the same PAW files. A threshold shift is the vacuum step of a blank, which is the same stack with a layer of HfO₂, less this stack's. In trials with C alone, no chain of bonds joined the silica to the hafnia in 12 of 16 cells. The shift of such a cell is that of two separate faces with the oxide between them, and not of a bonded gate stack. About half of the carbon was free CO₂.", "check_against_measurements": "This method missed its check: for six elements, differences between mean shifts were 0.32 V off, where 0.25 was allowed and predicting no change gives 0.44. That supports a large change's direction, and not its size. The other quantities are unchecked. No measured shift was compared for Ag. No measured shift was compared for C.", "limits": "There is no silicon channel, gate metal or fixed charge, and the layer was put at the interface by hand. The potentials have no explicit long-range electrostatics. PET-MAD's energies favour large dipoles more than r²SCAN's do, so it probably exaggerates differences between layers. The slab's free faces can set its gap. The melt's height is fixed by an assumed volume for each oxide, which the added thickness mostly repeats.", "note": "This is one small glass. Its step scatters from glass to glass by 0.6 to 1.2 V, depending on the layer, so only the mean of many is a prediction. A state's shares are as the DFT code divides it among the atoms, and another division would give other shares.", "zero_of_the_shifts": "The blank only adds HfO₂ to HfO₂, which should shift nothing, yet its vacuum step lies 0.26 ± 0.05 V from that of the stack with no layer, for an unknown cause. So the zero of these shifts is unsure by about that much, and those from the blank were mostly more negative than the measured ones.", "threshold_shift_of_all_cells_V": {"mean": -0.906, "standard_error": 0.093, "cells": 125, "mean_from_the_stack_with_no_layer": -0.631}, "r2SCAN": {"vacuum_step_hafnia_less_silica_eV": -1.092, "slab_gap_eV": 2.563, "highest_filled_state_shares": {"O": 0.43, "Si": 0.01, "Hf": 0.02, "Ag": 0.55, "C": 0.0}, "lowest_empty_state_shares": {"O": 0.37, "Si": 0.05, "Hf": 0.0, "Ag": 0.57, "C": 0.01}, "threshold_shift_V": 0.325, "largest_force_left_eV_per_angstrom": 0.227, "dopants": {"Ag": {"effective_coordination_number": 2.71, "oxygen_bond_angstrom": 2.228, "share_of_its_oxygens_on_Si": 0.5, "share_of_its_oxygens_on_Hf": 0.33}, "C": {"effective_coordination_number": 2.49, "oxygen_bond_angstrom": 1.221, "share_of_its_oxygens_on_Si": 0.0, "share_of_its_oxygens_on_Hf": 0.2}}, "Si_O_Si_bridges": 43, "oxygens_on_one_Si": 10, "O_O_bonds": 0}, "structure_from_the_learned_potentials": {"cell_angstrom": [10.5, 10.5, 29.0], "elements": "O Si Si O O Si Si O O Si O O O O O O Si Si O O O O O Si O O O O O Si O O Si Si Si O O O O O Si O Si O O Si O Si O O O O O O Si Si Si O Si O Si O O O O O Si Si Si O O O O O Hf O O O O O Hf O Hf O Hf O O O O Hf O O O O O Hf O Hf Hf O Hf O O Hf Hf O O O O Hf O O Hf O O Hf Hf O Hf Hf O Hf Hf O O O Hf O O O O Hf O Hf O O Hf Hf O O O O O O O O Ag Ag C C Ag O O O Ag O O Ag Ag", "tags": "100010010110110111110011000011111010011100101100100110011100101100100111222212212121221211222221122221211212112212211212111111212112211222111111111111111111111", "positions_angstrom": [[1.648, 4.008, 17.757], [0.858, 0.258, 6.59], [0.683, 7.931, 6.242], [0.767, 7.976, 7.873], [3.467, 1.685, 13.187], [5.648, 7.048, 6.497], [1.409, 3.101, 6.656], [4.994, 1.424, 15.318], [6.904, 7.275, 5.445], [3.454, 1.481, 14.8], [10.071, 9.642, 12.807], [8.52, 2.298, 8.118], [3.496, 8.545, 16.549], [5.222, 0.587, 11.523], [2.857, 6.079, 7.962], [2.764, 10.094, 11.916], [2.153, 9.35, 16.159], [3.645, 0.935, 11.762], [8.962, 7.65, 11.27], [2.201, 8.688, 9.819], [10.346, 3.455, 6.397], [1.143, 9.414, 5.708], [2.601, 2.736, 15.436], [9.308, 9.287, 11.418], [4.306, 6.373, 5.841], [8.108, 4.556, 6.896], [7.948, 8.412, 7.529], [8.141, 2.042, 5.645], [7.821, 9.951, 11.32], [8.015, 2.866, 9.572], [6.62, 6.406, 11.563], [2.292, 4.517, 10.156], [5.362, 7.158, 10.711], [8.178, 8.204, 5.909], [6.574, 0.302, 10.644], [1.36, 10.481, 8.113], [1.685, 6.778, 5.715], [3.0, 1.852, 10.529], [6.085, 10.005, 9.342], [1.919, 7.47, 12.114], [8.206, 0.493, 6.198], [6.148, 6.028, 7.645], [2.402, 2.75, 17.043], [6.993, 0.261, 7.293], [7.92, 5.171, 15.328], [2.748, 8.572, 11.35], [1.627, 2.932, 8.242], [8.802, 3.104, 6.722], [10.199, 9.524, 10.046], [5.395, 8.51, 7.226], [6.852, 3.969, 9.148], [9.244, 3.461, 10.383], [4.497, 6.014, 10.05], [9.749, 0.4, 6.713], [2.838, 5.842, 6.368], [2.679, 3.02, 9.471], [7.786, 6.941, 10.433], [6.54, 7.742, 9.714], [6.639, 9.308, 7.962], [1.596, 1.596, 6.022], [10.103, 9.449, 14.509], [2.412, 4.269, 6.083], [4.391, 8.207, 11.382], [7.201, 1.742, 10.38], [9.667, 7.594, 5.719], [8.064, 9.692, 5.204], [3.467, 5.196, 9.174], [0.899, 9.18, 8.964], [7.376, 5.182, 8.214], [8.364, 6.04, 9.235], [9.006, 8.32, 14.756], [4.015, 3.703, 8.762], [4.557, 6.54, 21.985], [4.226, 8.289, 23.796], [3.078, 10.04, 23.37], [7.035, 4.79, 23.75], [8.334, 1.16, 19.865], [9.48, 8.293, 23.793], [7.078, 10.043, 21.79], [9.662, 2.918, 18.493], [0.414, 1.29, 22.264], [0.913, 6.552, 18.239], [5.671, 4.789, 22.271], [8.572, 8.266, 19.898], [3.081, 3.039, 23.368], [1.783, 4.795, 23.746], [1.389, 1.588, 17.674], [7.084, 6.534, 21.788], [8.913, 6.664, 18.023], [7.414, 9.96, 19.649], [4.554, 3.04, 21.977], [4.552, 10.042, 21.985], [9.805, 6.543, 21.98], [1.782, 1.29, 23.736], [9.479, 4.795, 23.796], [1.984, 10.32, 19.603], [0.545, 4.758, 20.132], [8.334, 6.54, 23.373], [5.669, 1.292, 22.275], [9.477, 1.286, 23.792], [8.332, 3.041, 23.378], [7.871, 1.59, 16.566], [1.829, 3.044, 21.784], [1.36, 2.893, 19.628], [4.568, 3.032, 19.569], [7.084, 3.04, 21.792], [6.143, 10.14, 17.967], [9.805, 3.044, 21.988], [0.494, 1.182, 20.204], [9.683, 1.112, 17.208], [9.798, 10.04, 21.975], [7.038, 8.29, 23.742], [10.028, 4.967, 18.263], [1.829, 10.037, 21.783], [1.833, 6.539, 21.783], [7.676, 2.993, 19.78], [7.326, 6.652, 19.579], [4.223, 1.294, 23.796], [4.714, 8.356, 18.172], [3.081, 6.539, 23.371], [3.054, 4.331, 19.907], [5.995, 1.409, 17.024], [2.241, 6.146, 19.718], [2.992, 1.66, 19.853], [5.87, 4.609, 20.172], [2.67, 0.204, 15.41], [0.42, 4.794, 22.269], [7.077, 2.988, 13.594], [1.785, 8.292, 23.74], [7.372, 0.698, 13.756], [0.856, 8.47, 20.088], [8.332, 10.039, 23.372], [7.035, 1.294, 23.751], [10.168, 8.221, 18.494], [6.005, 8.294, 20.092], [4.225, 4.786, 23.791], [0.418, 8.294, 22.265], [5.667, 8.291, 22.272], [8.442, 4.887, 19.66], [5.805, 1.528, 20.184], [3.814, 6.788, 18.885], [1.26, 9.471, 17.594], [10.055, 0.332, 15.375], [3.689, 9.568, 19.306], [1.078, 8.764, 15.03], [9.804, 4.99, 14.122], [0.618, 6.766, 13.722], [6.482, 4.96, 17.144], [9.165, 4.895, 15.239], [7.214, 1.836, 13.684], [9.298, 4.208, 12.25], [3.958, 2.592, 17.608], [6.344, 7.084, 17.798], [6.351, 3.042, 18.2], [7.582, 7.917, 16.208], [9.08, 9.931, 18.054], [9.814, 4.515, 16.26], [0.629, 5.904, 11.009], [7.254, 6.133, 13.578]]}, "structure_after_r2SCAN": {"cell_angstrom": [10.5, 10.5, 29.0], "elements": "O Si Si O O Si Si O O Si O O O O O O Si Si O O O O O Si O O O O O Si O O Si Si Si O O O O O Si O Si O O Si O Si O O O O O O Si Si Si O Si O Si O O O O O Si Si Si O O O O O Hf O O O O O Hf O Hf O Hf O O O O Hf O O O O O Hf O Hf Hf O Hf O O Hf Hf O O O O Hf O O Hf O O Hf Hf O Hf Hf O Hf Hf O O O Hf O O O O Hf O Hf O O Hf Hf O O O O O O O O Ag Ag C C Ag O O O Ag O O Ag Ag", "tags": "100010010110110111110011000011111010011100101100100110011100101100100111222212212121221211222221122221211212112212211212111111212112211222111111111111111111111", "positions_angstrom": [[1.168, 4.421, 17.183], [0.858, 0.258, 6.59], [0.683, 7.931, 6.242], [0.767, 7.976, 7.873], [3.253, 1.894, 12.883], [5.648, 7.048, 6.497], [1.409, 3.101, 6.656], [4.668, 1.726, 15.04], [6.904, 7.275, 5.445], [3.146, 1.766, 14.492], [9.959, 9.873, 12.632], [8.52, 2.298, 8.118], [3.146, 8.805, 16.177], [5.179, 0.609, 11.501], [2.857, 6.079, 7.962], [2.767, 10.098, 11.889], [1.83, 9.672, 15.866], [3.597, 0.948, 11.626], [9.005, 7.718, 11.187], [2.126, 8.63, 9.881], [10.346, 3.455, 6.397], [1.143, 9.414, 5.708], [2.239, 3.045, 14.984], [9.244, 9.374, 11.279], [4.306, 6.373, 5.841], [8.108, 4.556, 6.896], [7.948, 8.412, 7.529], [8.141, 2.042, 5.645], [7.715, 9.922, 11.216], [8.003, 2.856, 9.566], [6.662, 6.451, 11.538], [2.411, 4.474, 10.153], [5.42, 7.18, 10.664], [8.178, 8.204, 5.909], [6.492, 0.32, 10.58], [1.36, 10.481, 8.113], [1.685, 6.778, 5.715], [3.049, 1.743, 10.293], [5.979, 10.027, 9.29], [2.077, 7.464, 12.252], [8.206, 0.493, 6.198], [6.148, 6.028, 7.645], [1.987, 3.15, 16.584], [6.993, 0.261, 7.293], [7.2, 5.699, 14.73], [2.786, 8.563, 11.373], [1.627, 2.932, 8.242], [8.802, 3.104, 6.722], [10.144, 9.602, 9.931], [5.395, 8.51, 7.226], [6.852, 3.969, 9.148], [9.237, 3.394, 10.401], [4.557, 6.031, 9.998], [9.749, 0.4, 6.713], [2.838, 5.842, 6.368], [2.751, 3.011, 9.381], [7.822, 6.952, 10.407], [6.594, 7.785, 9.662], [6.639, 9.308, 7.962], [1.596, 1.596, 6.022], [9.832, 9.849, 14.313], [2.412, 4.269, 6.083], [4.43, 8.233, 11.312], [7.157, 1.74, 10.339], [9.667, 7.594, 5.719], [8.064, 9.692, 5.204], [3.534, 5.197, 9.14], [0.899, 9.18, 8.964], [7.376, 5.182, 8.214], [8.38, 6.03, 9.214], [8.627, 8.851, 14.616], [4.058, 3.721, 8.648], [4.192, 6.953, 21.527], [3.862, 8.702, 23.338], [2.713, 10.453, 22.912], [6.67, 5.203, 23.292], [7.934, 1.574, 19.042], [9.115, 8.706, 23.335], [6.713, 10.456, 21.332], [9.336, 3.361, 18.068], [0.049, 1.703, 21.806], [0.524, 6.942, 17.701], [5.306, 5.202, 21.813], [8.228, 8.606, 19.51], [2.716, 3.453, 22.91], [1.418, 5.208, 23.288], [1.031, 1.984, 17.286], [6.719, 6.947, 21.33], [8.503, 7.097, 17.553], [7.101, 10.281, 19.21], [4.189, 3.453, 21.519], [4.188, 10.456, 21.527], [9.44, 6.957, 21.522], [1.417, 1.703, 23.278], [9.114, 5.208, 23.338], [1.657, 10.75, 19.168], [0.125, 5.19, 19.659], [7.969, 6.953, 22.915], [5.304, 1.705, 21.817], [9.112, 1.699, 23.334], [7.967, 3.454, 22.92], [7.52, 1.959, 16.16], [1.464, 3.457, 21.326], [0.957, 3.334, 19.159], [4.148, 3.473, 19.119], [6.719, 3.454, 21.334], [5.873, 10.428, 17.516], [9.44, 3.457, 21.53], [0.105, 1.586, 19.73], [9.266, 1.52, 16.967], [9.434, 10.453, 21.517], [6.673, 8.703, 23.284], [9.62, 5.378, 17.693], [1.464, 10.45, 21.325], [1.468, 6.953, 21.325], [7.272, 3.423, 19.315], [6.925, 6.993, 19.125], [3.858, 1.708, 23.338], [4.354, 8.769, 17.795], [2.716, 6.952, 22.913], [2.633, 4.786, 19.364], [5.69, 1.766, 16.708], [1.766, 6.606, 19.272], [2.606, 2.116, 19.453], [5.509, 5.047, 19.72], [2.346, 0.505, 15.094], [0.055, 5.207, 21.811], [6.992, 3.163, 13.287], [1.42, 8.705, 23.282], [7.213, 0.867, 13.53], [0.548, 8.785, 19.661], [7.967, 10.452, 22.914], [6.67, 1.707, 23.293], [9.803, 8.585, 18.085], [5.649, 8.729, 19.652], [3.86, 5.199, 23.333], [0.053, 8.707, 21.807], [5.302, 8.704, 21.814], [8.058, 5.279, 19.139], [5.459, 1.973, 19.717], [3.385, 7.375, 18.71], [0.953, 9.855, 17.281], [9.811, 0.749, 15.124], [3.408, 10.212, 18.723], [0.715, 9.042, 14.829], [9.172, 5.745, 13.727], [0.564, 6.92, 13.759], [5.921, 5.294, 16.512], [8.434, 5.45, 14.764], [7.1, 2.014, 13.426], [9.129, 4.492, 12.072], [3.523, 3.057, 17.187], [5.869, 7.372, 17.427], [5.947, 3.479, 17.763], [7.081, 8.599, 16.036], [8.705, 10.212, 17.604], [9.012, 4.925, 15.788], [0.912, 5.802, 11.254], [7.188, 7.685, 13.416]]}, "run_times": ["melt and quench of 2 cells with the learned potential PET-MAD, 64 runs (159 atoms): 2,135 to 7,452 s each on 4 vCPUs (AMD EPYC, Intel Xeon).", "r²SCAN relaxation, 126 runs (159 atoms): 114 to 886 s each on 16 vCPUs (AMD EPYC, Intel Xeon).", "HSE06 single point, 4 runs (159 atoms): 567 to 666 s each on 16 vCPUs (AMD EPYC, Intel Xeon)."]}